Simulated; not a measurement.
{"formula": "Cu2ZnSiSe4", "space_group": "Pmn2_1", "property": "point defect", "of": {"defect": "Zn vacancy"}, "method": {"name": "r²SCAN supercell at one k-point, searched from several starting structures in PBEsol, corrected for its size, and set against HSE06's band edges, with the energies of the states that are stable or nearly so from a larger supercell of 160 atoms", "program": "VASP 6.6.1, with our DFT code for the band edges and the permittivity, and pydefect 0.10.1 for the correction", "known_error": "This sort of defect wasn't checked systematically, but donors' levels deeper than 0.1 eV were 0.4 eV from measured ones on average, and anion vacancies' 0.6 eV; formation energies were 0.5 eV off for Schottky and Frenkel pairs, nearly all in halides, and a like calculation of neutral oxygen vacancies was 0.8 eV off; those tests had no larger supercell."}, "notes": ["Charges from +2 to −2 were calculated, in a supercell of 64 atoms whose images lie 12.1 Å apart. There, at one mean-value k-point, away from Γ, VASP relaxed 20 defect structures with PBEsol, and then, with r²SCAN, the best at each charge that the defect held. A relaxation stops, often at its first step in the second functional, once it is predicted to gain under 4 meV more in the first or 8 meV in the second, and that gain is counted. One that runs out of steps may have up to 50 meV left. The size correction (after Kumagai and Oba) uses a static permittivity of 9.5 to 10.4 by axis.", "At a charge of 0 or above, the vacancy's holes can bond the anions around it in many ways. So further starting structures brought those anions together, or moved one towards the empty site. The most promising new structures, if any, were also relaxed in r²SCAN, and count where it finds them clearly lower. A still lower one isn't ruled out.", "The remaining notes are on the crystal's structure and ground state.", "r²SCAN puts Cu's and Ag's filled d levels too high, so such a compound's gap is typically 0.6 to 1.1 eV too narrow, and can close."], "caution": "Some of these results are doubtful; see the notes after them.", "structure": {"cell": {"a": 7.738, "b": 6.772, "c": 6.452}, "sites": [["Cu", "4b", 0.2478, 0.1732, 0], ["Zn", "2a", 0, 0.3484, 0.4898], ["Si", "2a", 0, 0.6687, 0.9899], ["Se", "2a", 0, 0.3493, 0.8726], ["Se", "2a", 0, 0.6813, 0.3471], ["Se", "4b", 0.2399, 0.8369, 0.8703]], "relaxed_in": "r²SCAN", "starting_structure": "a calculated one from the Materials Project"}, "values": {"host_band_gap_eV": 1.68, "stable_charges": [-1, -2], "further_charges_may_be_stable": true, "transition_levels": [{"charges": "-1/-2", "above_valence_band_eV": null, "below_conduction_band_eV": null}], "formation_energy_with_fermi_level_at_valence_band_top_eV": {"-1": null, "-2": 2.05}, "formation_energy_with_fermi_level_in_mid_gap_eV": 0.38, "growth_for_these_energies": {"favours_the_defect": "most", "chemical_potentials_from_elements_at_0_K_eV": {"Zn": -1.08}, "in_equilibrium_with": ["solid Cu₄Si from our own calculations", "solid ZnSe from the Materials Project", "solid Cu₃SiSe₄ from OQMD", "solid SiSe₂ (structure by analogy)"]}}, "ground_state": {"method": "r²SCAN", "program": "our DFT code", "energy_above_hull_meV_per_atom": 4, "magnetic_order": "none"}, "notes_on_the_results": {"notes": ["Aligned by the mean electrostatic potential, HSE06's valence-band top lies 0.59 eV below r²SCAN's, and its conduction-band bottom 0.16 eV above r²SCAN's, whose gap is 0.92 eV with the supercell's settings. Unless it is said below, a deep level stays put while those edges move, so its depth changes by that edge's shift.", "With r²SCAN, VASP also relaxed the states that are stable or nearly so in a larger supercell, of 160 atoms whose images lie 15.5 Å apart, and corrected them likewise. That changed their energies by +0.03 eV at −2. The results include those changes, while the structures and any other state's energy are the first cell's. Counting from the valence-band top, the first cell alone gave (0/−1) not settled; (−1/−2) not settled.", "The level (−1/−2) isn't settled: at a charge of −1, no state was found that holds its hole, but with a calculated band mass of 0.53 free-electron masses that would be bound too tightly for a hydrogen-like model. It isn't known whether the defect can turn positive.", "At a charge of −2, its 4 nearest Se (at first 2.44 to 2.49 Å away) move about 0.1 Å inwards.", "These energies put the crystal 4 meV per atom above its competing phases of other formulas, which is within the functional's error, so it is taken as level with them, which narrows the chemical potentials' range or fixes them.", "These further numbers aren't settled. With a calculated band mass of 0.53 free-electron masses, a hydrogen-like model would bind the hole at a charge of −1 by roughly 0.28 eV, though it doesn't hold for so tight an orbit.", "With the Fermi level at the conduction-band bottom, Cu on Zn's site and a distant vacancy of Cu together cost 0.6 eV less, so there this vacancy may turn into such a pair. Whether a charge more positive than −1 is stable isn't known, since that turns on an energy that this method can't give.", "These numbers aren't settled, and are only for information. With the Fermi level at the valence-band top, the formation energy came out at 1.73 eV or less at a charge of 0 and 1.80 eV or less at −1. A bound isn't a run's energy, but that of the next charge with a weakly bound carrier added.", "With the Fermi level less than 0.65 eV below the conduction-band bottom its energy is below zero, so it would form until it had pushed the Fermi level back.", "Another form of this crystal is 4 meV per atom lower, so this one may be unstable to a distortion that this supercell can't hold."]}, "run_times": {"this_property": ["Our DFT code, r²SCAN single point (16 atoms, 36 k-points): 20 s on 4 vCPUs (AMD EPYC).", "Our DFT code, HSE06 single point with band energies (16 atoms, 54 k-points, bands at 3 k-points): 4.3 min on 16 vCPUs (AMD EPYC).", "Our DFT code, r²SCAN single point with band energies (16 atoms, 54 k-points, bands at 4 k-points): 31 s on 4 vCPUs (Intel Xeon).", "Our DFT code, r²SCAN DFPT Γ-point phonons, permittivity and Born charges with their ground state (16 atoms, 72 k-points, further k-points of its own for the field's response): 24 min on 4 vCPUs (Intel Xeon Platinum 8259CL).", "pydefect, finite-size charge corrections, 13 runs: 2 to 3 s each on 4 vCPUs, summing to 27 s.", "Its runs, timed or not, include those on the perfect crystal, and any on an element, but not those behind its hull of competing phases."]}}